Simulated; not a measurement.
{"material": "amorphous SiO₂/largely crystalline HfO₂ with an oxide layer of 75% Gd and 25% V", "family": "dipole layers between amorphous silica and largely crystalline hafnia", "design": {"dopant": "V", "codopant": "Gd", "share": 75}, "added_cations_1e14_per_cm2": {"Gd": 5.44, "V": 1.81}, "method": "Learned potentials made this structure. NEP89 quenched the two films, and PET-MAD relaxed them, and then, with every mass set to 25 u, melted the middle of the stack at 5000 K, held it at 3200 K for 4.5 ps, cooled it to 1400 K in 9 ps and then to 100 K, and relaxed it. r²SCAN in VASP at 420 eV (PAW, Γ point, dipole correction) then relaxed it for up to 12 steps, towards 0.12 eV/Å. Atoms tagged 0 stayed where the potentials put them, and those tagged 2 moved as one body. A threshold shift is the vacuum step of a blank, which is the same stack with a layer of HfO₂, less this stack's. The learned potential is poor for open 4f shells, so it melted Y in place of Gd, and only the DFT relaxation tells the two apart. There Gd is trivalent, with its 4f electrons held in the core, so their levels are left out of the gap. Our DFT code has no PAW file of Eu, Gd or Yb with 4f in the core, so VASP calculated these cells. The undoped ones are our DFT code's.", "check_against_measurements": "This method missed its check: for six elements, differences between mean shifts were 0.32 V off, where 0.25 was allowed and predicting no change gives 0.44. That supports a large change's direction, and not its size. The other quantities are unchecked. Measured with Gd alone, in other stacks: about −0.35 V from a cap of unknown dose, though +0.11 V without the gate's silicon overlayer (Caraveo-Frescas et al., Applied Physics Letters, 2012). No measured shift was compared for V.", "limits": "There is no silicon channel, gate metal or fixed charge, and the layer was put at the interface by hand. The potentials have no explicit long-range electrostatics. PET-MAD's energies favour large dipoles more than r²SCAN's do, so it probably exaggerates differences between layers. The slab's free faces can set its gap. The melt's height is fixed by an assumed volume for each oxide, which the added thickness mostly repeats.", "note": "This is one small glass. Its step scatters from glass to glass by 0.6 to 1.2 V, depending on the layer, so only the mean of many is a prediction. A state's shares are of its weight inside VASP's PAW spheres, and another division would give other shares.", "zero_of_the_shifts": "The blank only adds HfO₂ to HfO₂, which should shift nothing, yet its vacuum step lies 0.26 ± 0.05 V from that of the stack with no layer, for an unknown cause. So the zero of these shifts is unsure by about that much, and those from the blank were mostly more negative than the measured ones.", "threshold_shift_of_all_cells_V": {"mean": -0.349, "standard_error": 0.066, "cells": 128, "mean_from_the_stack_with_no_layer": -0.084}, "r2SCAN": {"vacuum_step_hafnia_less_silica_eV": -0.95, "slab_gap_eV": 3.002, "highest_filled_state_shares": {"O": 0.86, "Si": 0.0, "Hf": 0.01, "Gd": 0.13, "V": 0.0}, "lowest_empty_state_shares": {"O": 0.17, "Si": 0.0, "Hf": 0.05, "Gd": 0.01, "V": 0.77}, "threshold_shift_V": -0.599, "largest_force_left_eV_per_angstrom": 0.089, "dopants": {"Gd": {"effective_coordination_number": 4.83, "oxygen_bond_angstrom": 2.246, "share_of_its_oxygens_on_Si": 0.6, "share_of_its_oxygens_on_Hf": 0.44}, "V": {"effective_coordination_number": 3.88, "oxygen_bond_angstrom": 1.731, "share_of_its_oxygens_on_Si": 0.12, "share_of_its_oxygens_on_Hf": 0.62}}, "Si_O_Si_bridges": 39, "oxygens_on_one_Si": 18, "O_O_bonds": 0}, "structure_from_the_learned_potentials": {"cell_angstrom": [10.5, 10.5, 30.0], "elements": "O O Si O O O O O O O Si O O O Si Si O O Si Si O O Si Si O O Si O Si Si O Si Si Si Si Si O Si Si O Si O Si O O O O O Si O O O O O O Si O O O O O O O Si O O Si O O O O O Hf O O Hf O O O O O Hf Hf Hf O Hf O O O O Hf O O O Hf O O Hf Hf O O O O O O O Hf O O O Hf Hf Hf O O O O O O O O Hf O O O Hf Hf Hf O Hf O Hf O O Hf O O O O Hf Hf Hf O O O O Gd O O O O Gd Gd V O O O O Gd V O Gd O O O Gd", "tags": "0101110100101101000010010111110001110000000001010000111101111101111110002112122122111122222122111122112112122111211221212211211212222112112212211111111111111111111111", "positions_angstrom": [[8.918, 8.432, 8.672], [2.381, 9.355, 12.56], [9.775, 1.052, 7.439], [7.719, 10.189, 10.452], [9.647, 8.385, 11.098], [5.62, 0.854, 11.79], [4.837, 8.443, 8.27], [2.085, 8.797, 16.107], [6.283, 1.078, 8.886], [0.777, 1.049, 6.851], [5.349, 1.718, 13.208], [5.702, 6.305, 5.842], [0.48, 0.39, 11.505], [5.082, 6.374, 10.239], [7.134, 6.383, 6.714], [0.948, 10.121, 12.915], [3.78, 4.45, 5.587], [2.109, 9.531, 5.726], [1.842, 8.138, 6.568], [5.511, 2.351, 8.241], [5.467, 3.326, 12.874], [2.535, 3.349, 7.541], [4.111, 5.93, 6.238], [9.609, 4.31, 10.595], [6.579, 3.515, 8.018], [0.085, 8.961, 13.631], [0.376, 1.484, 10.323], [7.061, 9.006, 16.002], [6.4, 9.076, 17.448], [8.393, 8.728, 10.212], [4.159, 5.885, 7.862], [8.142, 3.76, 7.74], [2.794, 3.078, 9.11], [2.299, 5.518, 13.865], [1.908, 5.543, 10.886], [7.588, 7.471, 15.501], [8.94, 2.442, 7.139], [2.239, 0.499, 6.425], [9.228, 8.556, 7.082], [8.087, 7.658, 6.312], [5.133, 6.892, 8.705], [8.111, 5.044, 6.715], [3.501, 2.99, 6.276], [4.367, 2.756, 9.309], [4.866, 2.257, 6.766], [10.318, 2.899, 10.908], [2.849, 6.98, 5.919], [2.176, 4.907, 12.331], [3.508, 9.333, 8.6], [3.264, 0.193, 7.706], [6.653, 6.576, 8.257], [2.259, 8.384, 8.137], [7.154, 7.758, 10.79], [0.818, 6.169, 14.111], [0.281, 5.502, 10.577], [3.16, 8.511, 11.452], [0.204, 7.961, 6.625], [2.57, 4.529, 9.823], [7.426, 2.369, 10.856], [4.688, 8.26, 11.97], [2.401, 7.117, 10.949], [8.263, 7.428, 14.063], [8.663, 4.085, 9.251], [6.746, 0.97, 10.538], [3.35, 9.522, 10.173], [8.606, 4.929, 11.696], [5.813, 7.21, 11.505], [1.855, 1.916, 9.719], [6.304, 6.536, 15.695], [9.102, 10.183, 6.83], [2.8, 1.732, 5.494], [9.939, 0.973, 9.059], [10.357, 8.015, 24.079], [5.13, 10.36, 20.657], [0.173, 7.988, 18.54], [6.856, 2.767, 24.082], [1.576, 7.925, 20.616], [1.61, 4.06, 24.454], [3.357, 1.292, 22.692], [1.166, 5.828, 16.98], [10.355, 9.266, 22.496], [3.357, 2.766, 24.08], [8.45, 1.184, 18.951], [10.393, 9.126, 20.218], [7.035, 10.142, 18.589], [5.032, 6.367, 19.256], [8.607, 1.621, 24.506], [3.357, 6.542, 22.694], [6.858, 6.542, 22.694], [8.605, 9.31, 24.454], [8.607, 5.429, 22.981], [8.468, 10.471, 20.772], [10.358, 6.544, 22.69], [1.606, 1.619, 24.504], [4.97, 0.922, 18.77], [3.37, 5.189, 18.888], [8.819, 2.748, 20.099], [3.21, 3.896, 20.413], [3.357, 8.016, 24.081], [5.106, 1.62, 24.505], [10.444, 5.388, 19.074], [3.448, 7.666, 18.852], [10.356, 1.293, 22.693], [3.64, 2.35, 19.216], [8.603, 7.96, 20.27], [5.107, 6.87, 24.506], [2.114, 2.312, 14.976], [6.856, 9.265, 22.497], [10.356, 4.017, 22.499], [8.611, 5.107, 20.896], [6.901, 8.971, 20.442], [1.674, 1.317, 19.028], [6.858, 8.014, 24.081], [1.671, 5.228, 20.838], [6.727, 5.209, 18.899], [5.103, 4.06, 24.454], [8.603, 4.062, 24.456], [3.132, 10.401, 18.875], [6.857, 1.292, 22.694], [1.543, 2.63, 20.63], [8.609, 6.869, 24.506], [5.107, 0.179, 22.981], [9.114, 4.615, 17.036], [0.546, 3.366, 15.699], [3.356, 4.016, 22.496], [1.637, 6.598, 18.993], [7.029, 3.911, 20.371], [1.606, 0.18, 22.979], [5.208, 7.736, 20.72], [5.106, 5.43, 22.982], [5.106, 9.31, 24.454], [8.605, 0.181, 22.981], [6.856, 4.015, 22.498], [6.495, 7.772, 18.44], [3.305, 9.04, 20.368], [1.605, 9.31, 24.452], [6.478, 2.13, 19.517], [5.092, 4.876, 20.829], [3.357, 9.264, 22.497], [10.357, 2.766, 24.082], [10.435, 3.929, 20.385], [1.606, 5.43, 22.982], [1.606, 6.869, 24.506], [6.497, 3.699, 15.674], [4.929, 9.667, 17.372], [0.544, 3.026, 18.387], [8.62, 6.462, 18.539], [1.573, 10.454, 20.795], [2.413, 1.378, 16.672], [3.961, 1.392, 14.039], [6.531, 1.344, 14.342], [0.409, 7.721, 15.698], [9.7, 6.975, 12.622], [0.208, 4.303, 17.099], [10.317, 0.316, 18.88], [1.288, 0.823, 13.966], [3.515, 6.536, 14.036], [6.094, 6.024, 12.54], [6.555, 4.238, 11.195], [6.704, 2.105, 15.954], [8.06, 1.725, 17.021], [3.506, 10.128, 15.751], [2.906, 4.18, 14.656], [8.817, 7.312, 16.573], [5.337, 1.642, 16.871], [5.2, 5.201, 14.425]]}, "structure_after_r2SCAN": {"cell_angstrom": [10.5, 10.5, 30.0], "elements": "O O Si O O O O O O O Si O O O Si Si O O Si Si O O Si Si O O Si O Si Si O Si Si Si Si Si O Si Si O Si O Si O O O O O Si O O O O O O Si O O O O O O O Si O O Si O O O O O Hf O O Hf O O O O O Hf Hf Hf O Hf O O O O Hf O O O Hf O O Hf Hf O O O O O O O Hf O O O Hf Hf Hf O O O O O O O O Hf O O O Hf Hf Hf O Hf O Hf O O Hf O O O O Hf Hf Hf O O O O Gd O O O O Gd Gd V O O O O Gd V O Gd O O O Gd", "tags": "0101110100101101000010010111110001110000000001010000111101111101111110002112122122111122222122111122112112122111211221212211211212222112112212211111111111111111111111", "positions_angstrom": [[8.918, 8.432, 8.672], [2.396, 9.302, 12.575], [9.775, 1.052, 7.439], [7.736, 10.168, 10.424], [9.707, 8.392, 11.052], [5.569, 0.824, 11.644], [4.837, 8.443, 8.27], [2.103, 8.87, 16.058], [6.283, 1.078, 8.886], [0.777, 1.049, 6.851], [5.342, 1.722, 13.024], [5.702, 6.305, 5.842], [0.509, 0.358, 11.468], [5.075, 6.403, 10.233], [7.134, 6.383, 6.714], [0.944, 10.076, 12.872], [3.78, 4.45, 5.587], [2.109, 9.531, 5.726], [1.842, 8.138, 6.568], [5.511, 2.351, 8.241], [5.445, 3.32, 12.695], [2.535, 3.349, 7.541], [4.111, 5.93, 6.238], [9.629, 4.288, 10.584], [6.579, 3.515, 8.018], [0.055, 8.938, 13.587], [0.387, 1.471, 10.31], [6.958, 9.035, 15.667], [6.368, 9.024, 17.147], [8.422, 8.72, 10.206], [4.159, 5.885, 7.862], [8.142, 3.76, 7.74], [2.794, 3.078, 9.11], [2.278, 5.519, 13.811], [1.913, 5.537, 10.856], [7.489, 7.509, 15.195], [8.94, 2.442, 7.139], [2.239, 0.499, 6.425], [9.228, 8.556, 7.082], [8.087, 7.658, 6.312], [5.133, 6.892, 8.705], [8.111, 5.044, 6.715], [3.501, 2.99, 6.276], [4.367, 2.756, 9.309], [4.866, 2.257, 6.766], [10.334, 2.881, 10.908], [2.849, 6.98, 5.919], [2.173, 4.871, 12.287], [3.508, 9.333, 8.6], [3.264, 0.193, 7.706], [6.653, 6.576, 8.257], [2.259, 8.384, 8.137], [7.193, 7.73, 10.772], [0.794, 6.158, 14.016], [0.291, 5.481, 10.52], [3.184, 8.484, 11.446], [0.204, 7.961, 6.625], [2.582, 4.535, 9.792], [7.469, 2.333, 10.838], [4.724, 8.267, 11.965], [2.421, 7.102, 10.931], [7.975, 7.494, 13.69], [8.663, 4.085, 9.251], [6.774, 0.949, 10.498], [3.348, 9.508, 10.175], [8.616, 4.898, 11.672], [5.847, 7.21, 11.498], [1.862, 1.909, 9.709], [6.259, 6.54, 15.567], [9.102, 10.183, 6.83], [2.8, 1.732, 5.494], [9.939, 0.973, 9.059], [10.369, 7.88, 23.693], [5.163, 10.24, 20.315], [0.184, 7.865, 18.173], [6.868, 2.632, 23.696], [1.573, 7.817, 20.253], [1.621, 3.925, 24.067], [3.368, 1.157, 22.306], [1.242, 5.739, 16.684], [10.367, 9.131, 22.11], [3.368, 2.631, 23.694], [8.486, 1.069, 18.645], [10.41, 9.018, 19.859], [7.054, 10.062, 18.263], [5.038, 6.264, 18.9], [8.619, 1.486, 24.12], [3.368, 6.408, 22.308], [6.87, 6.407, 22.307], [8.617, 9.175, 24.068], [8.619, 5.294, 22.595], [8.486, 10.364, 20.422], [10.369, 6.409, 22.304], [1.617, 1.484, 24.118], [4.982, 0.835, 18.477], [3.383, 5.08, 18.528], [8.824, 2.655, 19.749], [3.221, 3.794, 20.045], [3.369, 7.881, 23.695], [5.118, 1.485, 24.119], [10.458, 5.269, 18.698], [3.448, 7.547, 18.526], [10.368, 1.158, 22.307], [3.679, 2.26, 18.902], [8.621, 7.877, 19.916], [5.119, 6.735, 24.12], [2.174, 2.289, 14.822], [6.868, 9.13, 22.111], [10.368, 3.882, 22.113], [8.617, 5.0, 20.512], [6.907, 8.856, 20.083], [1.692, 1.218, 18.649], [6.87, 7.88, 23.694], [1.675, 5.119, 20.469], [6.706, 5.093, 18.535], [5.114, 3.925, 24.068], [8.615, 3.927, 24.07], [3.151, 10.328, 18.611], [6.869, 1.158, 22.308], [1.553, 2.537, 20.237], [8.621, 6.734, 24.12], [5.118, 0.044, 22.595], [9.106, 4.631, 16.622], [0.553, 3.309, 15.388], [3.368, 3.881, 22.11], [1.664, 6.47, 18.684], [7.036, 3.803, 20.006], [1.617, 0.045, 22.592], [5.225, 7.615, 20.366], [5.118, 5.295, 22.595], [5.118, 9.175, 24.068], [8.617, 0.046, 22.595], [6.868, 3.88, 22.112], [6.487, 7.708, 18.123], [3.308, 8.924, 20.012], [1.616, 9.175, 24.066], [6.506, 2.019, 19.2], [5.098, 4.779, 20.464], [3.369, 9.129, 22.11], [10.369, 2.631, 23.696], [10.442, 3.81, 20.008], [1.618, 5.295, 22.595], [1.617, 6.734, 24.12], [6.576, 3.653, 15.473], [4.891, 9.595, 17.126], [0.493, 2.916, 18.033], [8.593, 6.366, 18.172], [1.564, 10.328, 20.454], [2.466, 1.351, 16.498], [3.95, 1.439, 13.846], [6.556, 1.305, 14.09], [0.436, 7.77, 15.626], [9.658, 6.924, 12.554], [0.202, 4.257, 16.787], [10.339, 0.202, 18.548], [1.328, 0.761, 13.912], [3.477, 6.564, 13.959], [6.081, 5.966, 12.466], [6.562, 4.246, 11.038], [6.776, 2.034, 15.707], [8.152, 1.623, 16.723], [3.566, 10.027, 15.386], [2.923, 4.188, 14.591], [8.754, 7.36, 16.218], [5.392, 1.546, 16.594], [5.174, 5.142, 14.324]]}, "run_times": ["melt and quench of 2 cells with the learned potential PET-MAD, 64 runs (166 atoms): 2,123 to 7,068 s each on 4 vCPUs (AMD EPYC, Intel Xeon).", "r²SCAN relaxation in VASP, 128 runs (166 atoms): 1,186 to 7,533 s each on 16 vCPUs (AMD EPYC, Intel Xeon).", "HSE06 single point in VASP, 4 runs (166 atoms): 1,596 to 2,105 s each on 16 vCPUs (AMD EPYC)."]}